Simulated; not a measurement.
{"pair": "Br–Cd", "atomic_numbers": [35, 48], "series": ["Short-range repulsion between Br and another atom", "Short-range repulsion between Cd and another atom"], "about": "The energy of two neutral atoms as they're pushed together, over that of the separate atoms in the same method. It sets how an ion scatters and slows in plasma etching, sputtering and implantation. Each value is that of the lowest electronic state found with the nuclei at rest. A real collision can be too fast to stay in that state, and can eject electrons, and in a solid the neighbours change the last few eV.", "method": "All-electron calculations in PySCF, spin-unrestricted, with scalar relativity (spin-free X2C), Gaussian nuclei, density fitting and no spin–orbit coupling. The basis is Dyall's uncontracted all-electron triple-zeta one, to which we added even-tempered diffuse functions, and d and f functions in its gaps. It has no counterpoise correction. Of the functionals, r²SCAN is the main one, and only ωB97M-V has a term for dispersion.", "search": "At each distance r²SCAN searched the spins and the numbers of filled σ, π, δ and φ orbitals, in the like double-zeta basis, with real orbitals and the symmetry C2v. It moved one electron at a time, tried the neighbouring distances' configurations and orbitals, and tried opposite spins on the two atoms. The other methods ranked up to twelve of its configurations within 2 eV of its lowest, in that basis. Its own lowest few and each of theirs were then run in the triple-zeta basis, where each method gives its lowest. They all start from r²SCAN's orbitals, so they can miss a state that it puts higher or lacks, as where Hartree–Fock would part the two spins further, or slide into another of the same symmetry. No solution's stability was tested, so one may be a saddle point, and too high. For each free atom, up to eight within 2 eV were run in every method. A d-block atom was also run from every high-spin filling of its s and d orbitals, and of their hybrids. Under about 100 eV, Hartree–Fock then made a like search of its own for the pair, and gives the lower of its two results. MP2 and CCSD(T) weren't run on that search's states.", "correlated_methods": "CCSD(T) is unrestricted MP2 in the triple-zeta basis, plus the difference between CCSD(T) and MP2 in the double-zeta one, without its highest empty orbitals. For the pair it's the lowest over the configurations that are lowest in r²SCAN, ωB97M-V or MP2. A run with an amplitude over 0.6 has broken down, and isn't counted, for the pair or for an atom. CCSD(T) also needs the same Hartree–Fock determinant in both bases. So under 100 eV it isn't given where a jump in the difference between their MP2 correlation energies suggests otherwise, as at about 0.2% of points. MP2 and CCSD(T) correlate the outer 19 of the 83 electrons, and are given only at distances where a gap still lies between those and the rest. In MP2 tests of four heavy pairs that freeze shallow shells, that raised the repulsion by up to 4% at 20 to 110 eV, and by up to 16% at a few eV.", "formulas": "ZBL, Kr–C and Molière aren't calculations of this pair. They're the general screened Coulomb formulas that simulators of sputtering and implantation use, with the last two on Firsov's screening length, as in SDTrimSP's manual (Mutzke et al., report IPP 2019-02).", "numerical_checks": "A sample of 89 pairs was searched again, about twice as widely. Atoms with open d shells are the hardest to search, and there is one such atom in 39 of those pairs, and two in 14. Of the sample's 1845 distances, the second search was over 0.05 eV lower at 5 (at worst by 0.08 eV, for Mg–La at 2.2 Å, or 4% of its energy of 2.11 eV), and the first at 4 (at worst by 0.12 eV, for Br–Zr at 2 Å, or 7.1% of its energy of -1.67 eV). At 24 test geometries of 12 pairs, a much finer grid, exact integrals on the same density, and dropping fewer nearly dependent functions each moved r²SCAN's repulsion by at most 0.004 eV, and at most 0.7%.", "lab_check": "This sort of pair hasn't been checked against measurements, which we have only for pairs of noble gases. Pairs of noble gases missed our check against 26 curves of 14 pairs, which were fitted to the scattering of fast beams between 1954 and 1974, and mostly come from one review (Leonas, Sov. Phys. Usp. 15, 266 (1973)). At the middles of those curves, from 0.4 to 78 eV, r²SCAN's closest approach is off by a mean 5.4% (the mark was 5%, the signed mean is +3.7% and the worst 13%), CCSD(T)'s by 5.4% and the ZBL formula's by 9.7%. In its changes between pairs, of a mean 0.61 Å, r²SCAN is off by 21% (the mark was a third), with the right sign in 219 of the 222 over 0.1 Å.", "free_atoms_in_r²SCAN": {"Br": {"spin": 1, "highest_filled_level_eV": -7.75}, "Cd": {"spin": 0, "highest_filled_level_eV": -5.84}}, "energies_eV": [{"distance_Å": 0.3, "r²SCAN": 10116.5, "LDA": 10090.6, "PBE0": 10110.1, "ωB97M-V": 10116.1, "Hartree–Fock": 10128.0, "ZBL": 10367.4, "Kr–C": 9914.6, "Molière": 10496.6}, {"distance_Å": 0.35, "r²SCAN": 6840.9, "LDA": 6819.3, "PBE0": 6836.1, "ωB97M-V": 6841.2, "Hartree–Fock": 6852.5, "ZBL": 6951.4, "Kr–C": 6644.3, "Molière": 7355.1}, {"distance_Å": 0.4, "r²SCAN": 4852.1, "LDA": 4834.8, "PBE0": 4849.8, "ωB97M-V": 4853.5, "Hartree–Fock": 4865.4, "ZBL": 4823.7, "Kr–C": 4597.1, "Molière": 5315.6}, {"distance_Å": 0.45, "r²SCAN": 3423.0, "LDA": 3410.1, "PBE0": 3420.4, "ωB97M-V": 3423.6, "Hartree–Fock": 3428.7, "MP2": 3426.7, "CCSD(T)": 3427.0, "ZBL": 3440.6, "Kr–C": 3263.6, "Molière": 3927.2}, {"distance_Å": 0.5, "r²SCAN": 2454.9, "LDA": 2444.2, "PBE0": 2453.0, "ωB97M-V": 2455.6, "Hartree–Fock": 2459.9, "MP2": 2457.7, "CCSD(T)": 2458.0, "ZBL": 2509.5, "Kr–C": 2366.9, "Molière": 2948.8}, {"distance_Å": 0.6, "r²SCAN": 1373.7, "LDA": 1365.4, "PBE0": 1372.8, "ωB97M-V": 1374.6, "Hartree–Fock": 1379.0, "MP2": 1376.6, "CCSD(T)": 1376.7, "ZBL": 1406.8, "Kr–C": 1310.6, "Molière": 1720.6}, {"distance_Å": 0.7, "r²SCAN": 826.2, "LDA": 819.7, "PBE0": 825.7, "ωB97M-V": 827.2, "Hartree–Fock": 832.2, "MP2": 828.8, "CCSD(T)": 829.6, "ZBL": 831.1, "Kr–C": 765.0, "Molière": 1036.1}, {"distance_Å": 0.8, "r²SCAN": 507.8, "LDA": 502.6, "PBE0": 507.5, "ωB97M-V": 508.8, "Hartree–Fock": 513.1, "MP2": 510.0, "CCSD(T)": 510.8, "ZBL": 510.5, "Kr–C": 464.2, "Molière": 637.7}, {"distance_Å": 0.9, "r²SCAN": 310.3, "LDA": 306.4, "PBE0": 310.2, "ωB97M-V": 311.2, "Hartree–Fock": 314.3, "MP2": 311.5, "CCSD(T)": 312.2, "ZBL": 323.3, "Kr–C": 289.9, "Molière": 398.9}, {"distance_Å": 1.0, "r²SCAN": 191.3, "LDA": 188.2, "PBE0": 191.3, "ωB97M-V": 192.0, "Hartree–Fock": 194.3, "MP2": 191.7, "CCSD(T)": 192.4, "ZBL": 210.0, "Kr–C": 185.0, "Molière": 252.7}, {"distance_Å": 1.1, "r²SCAN": 120.4, "LDA": 118.0, "PBE0": 120.5, "ωB97M-V": 121.1, "Hartree–Fock": 122.9, "MP2": 120.4, "CCSD(T)": 121.2, "ZBL": 139.4, "Kr–C": 120.0, "Molière": 161.7}, {"distance_Å": 1.2, "r²SCAN": 77.26, "LDA": 75.27, "PBE0": 77.42, "ωB97M-V": 77.87, "Hartree–Fock": 79.6, "MP2": 77.2, "CCSD(T)": 77.91, "ZBL": 94.37, "Kr–C": 78.77, "Molière": 104.3}, {"distance_Å": 1.3, "r²SCAN": 50.18, "LDA": 48.48, "PBE0": 50.35, "ωB97M-V": 50.72, "Hartree–Fock": 52.34, "MP2": 50.11, "CCSD(T)": 50.77, "ZBL": 65.02, "Kr–C": 52.23, "Molière": 67.76}, {"distance_Å": 1.4, "r²SCAN": 32.61, "LDA": 31.15, "PBE0": 32.79, "ωB97M-V": 33.09, "Hartree–Fock": 34.6, "MP2": 32.58, "CCSD(T)": 33.18, "ZBL": 45.53, "Kr–C": 34.9, "Molière": 44.29}, {"distance_Å": 1.5, "r²SCAN": 20.94, "LDA": 19.69, "PBE0": 21.12, "ωB97M-V": 21.36, "Hartree–Fock": 22.73, "MP2": 20.96, "CCSD(T)": 21.5, "ZBL": 32.35, "Kr–C": 23.47, "Molière": 29.09}, {"distance_Å": 1.6, "r²SCAN": 13.09, "LDA": 12.03, "PBE0": 13.26, "ωB97M-V": 13.46, "Hartree–Fock": 14.66, "MP2": 13.15, "CCSD(T)": 13.62, "ZBL": 23.3, "Kr–C": 15.87, "Molière": 19.2}, {"distance_Å": 1.8, "r²SCAN": 4.216, "LDA": 3.491, "PBE0": 4.382, "ωB97M-V": 4.506, "Hartree–Fock": 5.365, "MP2": 4.363, "CCSD(T)": 4.687, "ZBL": 12.52, "Kr–C": 7.344, "Molière": 8.454}, {"distance_Å": 2.0, "r²SCAN": 0.269, "LDA": -0.21, "PBE0": 0.428, "ωB97M-V": 0.508, "Hartree–Fock": 1.079, "MP2": 0.487, "CCSD(T)": 0.694, "ZBL": 7.0, "Kr–C": 3.445, "Molière": 3.769}, {"distance_Å": 2.2, "r²SCAN": -1.341, "LDA": -1.654, "PBE0": -1.188, "ωB97M-V": -1.123, "Hartree–Fock": -0.751, "MP2": -1.057, "CCSD(T)": -0.935, "ZBL": 4.036, "Kr–C": 1.633, "Molière": 1.698}, {"distance_Å": 2.4, "r²SCAN": -1.843, "LDA": -2.055, "PBE0": -1.695, "ωB97M-V": -1.625, "Hartree–Fock": -1.375, "MP2": -1.494, "CCSD(T)": -1.437, "ZBL": 2.383, "Kr–C": 0.781, "Molière": 0.771}], "closest_approach": {"about": "The turning point of a head-on collision with that energy in the centre-of-mass frame, by interpolating each method's energies.", "values": [{"energy_eV": 1, "distance_Å": {"r²SCAN": 1.947, "LDA": 1.913, "PBE0": 1.957, "ωB97M-V": 1.963, "Hartree–Fock": 2.006, "MP2": 1.96, "CCSD(T)": 1.976, "ZBL": 2.745, "Kr–C": 2.333, "Molière": 2.334}, "formulas'_errors_in_%_of_r²SCAN's_distance": {"ZBL": 41.0, "Kr–C": 19.8, "Molière": 19.9}, "of_the_methods_but_Hartree–Fock": {"spread_in_%_of_r²SCAN's_distance": 3.3, "against_ZBL": "all stop the atoms closer together"}}, {"energy_eV": 3, "distance_Å": {"r²SCAN": 1.846, "LDA": 1.819, "PBE0": 1.853, "ωB97M-V": 1.857, "Hartree–Fock": 1.89, "MP2": 1.853, "CCSD(T)": 1.865, "ZBL": 2.312, "Kr–C": 2.037, "Molière": 2.057}, "formulas'_errors_in_%_of_r²SCAN's_distance": {"ZBL": 25.2, "Kr–C": 10.3, "Molière": 11.4}, "of_the_methods_but_Hartree–Fock": {"spread_in_%_of_r²SCAN's_distance": 2.5, "against_ZBL": "all stop the atoms closer together"}}, {"energy_eV": 10, "distance_Å": {"r²SCAN": 1.653, "LDA": 1.635, "PBE0": 1.656, "ωB97M-V": 1.66, "Hartree–Fock": 1.681, "MP2": 1.655, "CCSD(T)": 1.663, "ZBL": 1.876, "Kr–C": 1.719, "Molière": 1.759}, "formulas'_errors_in_%_of_r²SCAN's_distance": {"ZBL": 13.5, "Kr–C": 4.0, "Molière": 6.4}, "of_the_methods_but_Hartree–Fock": {"spread_in_%_of_r²SCAN's_distance": 1.7, "against_ZBL": "all stop the atoms closer together"}}, {"energy_eV": 30, "distance_Å": {"r²SCAN": 1.419, "LDA": 1.408, "PBE0": 1.42, "ωB97M-V": 1.423, "Hartree–Fock": 1.434, "MP2": 1.419, "CCSD(T)": 1.423, "ZBL": 1.523, "Kr–C": 1.438, "Molière": 1.493}, "formulas'_errors_in_%_of_r²SCAN's_distance": {"ZBL": 7.3, "Kr–C": 1.3, "Molière": 5.2}, "of_the_methods_but_Hartree–Fock": {"spread_in_%_of_r²SCAN's_distance": 1.1, "against_ZBL": "all stop the atoms closer together"}}, {"energy_eV": 100, "distance_Å": {"r²SCAN": 1.141, "LDA": 1.136, "PBE0": 1.142, "ωB97M-V": 1.143, "Hartree–Fock": 1.147, "MP2": 1.141, "CCSD(T)": 1.143, "ZBL": 1.185, "Kr–C": 1.143, "Molière": 1.21}, "formulas'_errors_in_%_of_r²SCAN's_distance": {"ZBL": 3.8, "Kr–C": 0.1, "Molière": 6.0}, "of_the_methods_but_Hartree–Fock": {"spread_in_%_of_r²SCAN's_distance": 0.6, "against_ZBL": "all stop the atoms closer together"}}, {"energy_eV": 300, "distance_Å": {"r²SCAN": 0.907, "LDA": 0.904, "PBE0": 0.907, "ωB97M-V": 0.908, "Hartree–Fock": 0.91, "MP2": 0.908, "CCSD(T)": 0.908, "ZBL": 0.917, "Kr–C": 0.893, "Molière": 0.962}, "formulas'_errors_in_%_of_r²SCAN's_distance": {"ZBL": 1.1, "Kr–C": -1.6, "Molière": 6.1}, "of_the_methods_but_Hartree–Fock": {"spread_in_%_of_r²SCAN's_distance": 0.4, "against_ZBL": "all stop the atoms closer together"}}, {"energy_eV": 1000, "distance_Å": {"r²SCAN": 0.662, "LDA": 0.66, "PBE0": 0.661, "ωB97M-V": 0.662, "Hartree–Fock": 0.663, "MP2": 0.662, "CCSD(T)": 0.662, "ZBL": 0.664, "Kr–C": 0.649, "Molière": 0.707}, "formulas'_errors_in_%_of_r²SCAN's_distance": {"ZBL": 0.4, "Kr–C": -1.9, "Molière": 6.9}, "of_the_methods_but_Hartree–Fock": {"spread_in_%_of_r²SCAN's_distance": 0.3, "against_ZBL": "all stop the atoms closer together"}}, {"energy_eV": 3000, "distance_Å": {"r²SCAN": 0.4695, "LDA": 0.4689, "PBE0": 0.4693, "ωB97M-V": 0.4695, "Hartree–Fock": 0.4697, "MP2": 0.4694, "CCSD(T)": 0.4694, "ZBL": 0.4713, "Kr–C": 0.4628, "Molière": 0.4969}, "formulas'_errors_in_%_of_r²SCAN's_distance": {"ZBL": 0.4, "Kr–C": -1.4, "Molière": 5.9}, "of_the_methods_but_Hartree–Fock": {"spread_in_%_of_r²SCAN's_distance": 0.1, "against_ZBL": "all stop the atoms closer together"}}]}, "momentum_transfer_cross_section": {"about": "The classical scattering integral of 1 − cos θ over the impact area, at that energy in the centre-of-mass frame, by our own quadrature. A calculated curve counts only where it's positive, so the pair's attraction is left out. The nuclear stopping is the energy that the moving atom loses to one at rest, integrated over the impact area, and so is that area times half its loss in a head-on collision. It's for the elements' mean masses, and leaves out electronic stopping.", "values": [{"energy_eV": 100, "area_Å²": {"r²SCAN": 4.72, "LDA": 4.67, "PBE0": 4.72, "ωB97M-V": 4.74, "Hartree–Fock": 4.78, "MP2": 4.72, "CCSD(T)": 4.73, "ZBL": 5.12, "Kr–C": 4.72, "Molière": 5.22}, "formulas'_errors_in_%_of_r²SCAN's_area": {"ZBL": 8.5, "Kr–C": 0.1, "Molière": 10.5}, "nuclear_stopping": {"Br on Cd": {"energy_in_the_laboratory_eV": 171, "eV_Å²": {"r²SCAN": 392.0, "ZBL": 426.0}}, "Cd on Br": {"energy_in_the_laboratory_eV": 241, "eV_Å²": {"r²SCAN": 552.0, "ZBL": 599.0}}}}, {"energy_eV": 300, "area_Å²": {"r²SCAN": 3.03, "LDA": 3.01, "PBE0": 3.03, "ωB97M-V": 3.03, "Hartree–Fock": 3.04, "MP2": 3.03, "CCSD(T)": 3.03, "ZBL": 3.14, "Kr–C": 2.97, "Molière": 3.4}, "formulas'_errors_in_%_of_r²SCAN's_area": {"ZBL": 3.8, "Kr–C": -1.9, "Molière": 12.4}, "nuclear_stopping": {"Br on Cd": {"energy_in_the_laboratory_eV": 513, "eV_Å²": {"r²SCAN": 754.0, "ZBL": 783.0}}, "Cd on Br": {"energy_in_the_laboratory_eV": 722, "eV_Å²": {"r²SCAN": 1060.0, "ZBL": 1100.0}}}}, {"energy_eV": 1000, "area_Å²": {"r²SCAN": 1.71, "LDA": 1.7, "PBE0": 1.71, "ωB97M-V": 1.71, "Hartree–Fock": 1.71, "MP2": 1.71, "CCSD(T)": 1.71, "ZBL": 1.71, "Kr–C": 1.63, "Molière": 1.93}, "formulas'_errors_in_%_of_r²SCAN's_area": {"ZBL": 0.0, "Kr–C": -4.5, "Molière": 13.0}, "nuclear_stopping": {"Br on Cd": {"energy_in_the_laboratory_eV": 1711, "eV_Å²": {"r²SCAN": 1420.0, "ZBL": 1420.0}}, "Cd on Br": {"energy_in_the_laboratory_eV": 2407, "eV_Å²": {"r²SCAN": 1990.0, "ZBL": 2000.0}}}}, {"energy_eV": 3000, "area_Å²": {"r²SCAN": 0.888, "LDA": 0.885, "PBE0": 0.888, "ωB97M-V": 0.888, "Hartree–Fock": 0.89, "MP2": 0.889, "CCSD(T)": 0.889, "ZBL": 0.897, "Kr–C": 0.863, "Molière": 1.02}, "formulas'_errors_in_%_of_r²SCAN's_area": {"ZBL": 1.0, "Kr–C": -2.9, "Molière": 14.3}, "nuclear_stopping": {"Br on Cd": {"energy_in_the_laboratory_eV": 5132, "eV_Å²": {"r²SCAN": 2210.0, "ZBL": 2240.0}}, "Cd on Br": {"energy_in_the_laboratory_eV": 7221, "eV_Å²": {"r²SCAN": 3110.0, "ZBL": 3150.0}}}}]}, "electronic_states": {"about": "In r²SCAN. The screening is the energy as a share of the bare nuclei's repulsion. The spin is the excess of electrons with one spin over those with the other, or 2S. Where S² is well over S(S + 1), the determinant mixes several spin states, and its spin needn't be the true ground state's. Other methods' spins are given where their lowest configuration's differs. A dipole is positive if the second atom's end is. The next configuration's energy is over the lowest's, and is given only where one that was run lies within 1 eV. It has to differ in its numbers of σ, π, δ or φ electrons, or of doubly filled orbitals.", "values": [{"distance_Å": 0.3, "screening": 0.125, "electrons": "31 σ, 36 π, 12 δ, 4 φ", "spin": 1, "S²": 0.75, "highest_filled_level_eV": -2.1, "dipole_D": 5.18, "next_configuration_eV": 0.28, "starts_tried": 10}, {"distance_Å": 0.35, "screening": 0.099, "electrons": "31 σ, 36 π, 12 δ, 4 φ", "spin": 1, "S²": 0.75, "highest_filled_level_eV": -2.33, "dipole_D": -0.43, "starts_tried": 22}, {"distance_Å": 0.4, "screening": 0.0802, "electrons": "32 σ, 36 π, 12 δ, 3 φ", "spin": 1, "S²": 1.22, "highest_filled_level_eV": -1.11, "dipole_D": -3.29, "spin_in_other_methods": {"Hartree–Fock": 3}, "next_configuration_eV": 0.22, "starts_tried": 30}, {"distance_Å": 0.45, "screening": 0.0637, "electrons": "34 σ, 36 π, 13 δ", "spin": 1, "S²": 1.36, "highest_filled_level_eV": -2.95, "dipole_D": -0.71, "spin_in_other_methods": {"Hartree–Fock": 3}, "next_configuration_eV": 0.01, "starts_tried": 35}, {"distance_Å": 0.5, "screening": 0.0507, "electrons": "34 σ, 36 π, 13 δ", "spin": 1, "S²": 1.37, "highest_filled_level_eV": -3.1, "dipole_D": -1.24, "next_configuration_eV": 0.1, "starts_tried": 24}, {"distance_Å": 0.6, "screening": 0.0341, "electrons": "35 σ, 36 π, 12 δ", "spin": 1, "S²": 0.76, "highest_filled_level_eV": -2.98, "dipole_D": 1.09, "next_configuration_eV": 0.66, "starts_tried": 14}, {"distance_Å": 0.7, "screening": 0.0239, "electrons": "35 σ, 36 π, 12 δ", "spin": 1, "S²": 0.75, "highest_filled_level_eV": -2.31, "dipole_D": -1.68, "starts_tried": 12}, {"distance_Å": 0.8, "screening": 0.0168, "electrons": "35 σ, 36 π, 12 δ", "spin": 1, "S²": 0.75, "highest_filled_level_eV": -2.24, "dipole_D": -1.6, "starts_tried": 8}, {"distance_Å": 0.9, "screening": 0.0115, "electrons": "35 σ, 36 π, 12 δ", "spin": 1, "S²": 0.75, "highest_filled_level_eV": -2.49, "dipole_D": -1.31, "starts_tried": 6}, {"distance_Å": 1.0, "screening": 0.00791, "electrons": "35 σ, 36 π, 12 δ", "spin": 1, "S²": 0.75, "highest_filled_level_eV": -2.85, "dipole_D": -1.19, "starts_tried": 6}, {"distance_Å": 1.1, "screening": 0.00547, "electrons": "35 σ, 36 π, 12 δ", "spin": 1, "S²": 0.75, "highest_filled_level_eV": -3.2, "dipole_D": -0.99, "starts_tried": 6}, {"distance_Å": 1.2, "screening": 0.00383, "electrons": "35 σ, 36 π, 12 δ", "spin": 1, "S²": 0.75, "highest_filled_level_eV": -3.52, "dipole_D": -0.79, "starts_tried": 6}, {"distance_Å": 1.3, "screening": 0.0027, "electrons": "35 σ, 36 π, 12 δ", "spin": 1, "S²": 0.75, "highest_filled_level_eV": -3.79, "dipole_D": -0.61, "starts_tried": 6}, {"distance_Å": 1.4, "screening": 0.00189, "electrons": "35 σ, 36 π, 12 δ", "spin": 1, "S²": 0.75, "highest_filled_level_eV": -4.04, "dipole_D": -0.44, "starts_tried": 6}, {"distance_Å": 1.5, "screening": 0.0013, "electrons": "35 σ, 36 π, 12 δ", "spin": 1, "S²": 0.75, "highest_filled_level_eV": -4.26, "dipole_D": -0.26, "starts_tried": 6}, {"distance_Å": 1.6, "screening": 0.000866, "electrons": "35 σ, 36 π, 12 δ", "spin": 1, "S²": 0.75, "highest_filled_level_eV": -4.46, "dipole_D": -0.06, "starts_tried": 6}, {"distance_Å": 1.8, "screening": 0.000314, "electrons": "35 σ, 36 π, 12 δ", "spin": 1, "S²": 0.75, "highest_filled_level_eV": -4.81, "dipole_D": 0.43, "starts_tried": 6}, {"distance_Å": 2.0, "screening": 2.23e-05, "electrons": "35 σ, 36 π, 12 δ", "spin": 1, "S²": 0.75, "highest_filled_level_eV": -5.14, "dipole_D": 1.1, "starts_tried": 6}, {"distance_Å": 2.2, "screening": -0.000122, "electrons": "35 σ, 36 π, 12 δ", "spin": 1, "S²": 0.75, "highest_filled_level_eV": -5.46, "dipole_D": 1.91, "starts_tried": 6}, {"distance_Å": 2.4, "screening": -0.000183, "electrons": "35 σ, 36 π, 12 δ", "spin": 1, "S²": 0.75, "highest_filled_level_eV": -5.76, "dipole_D": 2.79, "starts_tried": 6}]}, "convergence_with_the_basis": [{"distance_Å": 0.45, "r²SCAN_eV": {"double_zeta": 3453.3, "triple_zeta": 3423.0, "quadruple_zeta": 3418.9}, "triple_over_quadruple_in_%": 0.1}, {"distance_Å": 0.9, "r²SCAN_eV": {"double_zeta": 312.9, "triple_zeta": 310.3, "quadruple_zeta": 309.4}, "triple_over_quadruple_in_%": 0.3}, {"distance_Å": 1.4, "r²SCAN_eV": {"double_zeta": 33.07, "triple_zeta": 32.61, "quadruple_zeta": 32.49}, "triple_over_quadruple_in_%": 0.4}, {"distance_Å": 1.8, "r²SCAN_eV": {"double_zeta": 4.291, "triple_zeta": 4.216, "quadruple_zeta": 4.193}, "triple_over_quadruple_in_%": 0.6}], "against_VASP": {"about": "How close VASP's PAW files can come. These are other runs than those above: r²SCAN without spin and with Fermi smearing of 0.3 eV, for the pair and its atoms, so that both codes treat spin and occupations alike. The values are free energies. VASP had its PBE-made files, a cubic box of 11 Å and the stated cutoff. Its error is against PySCF with all electrons, and includes those of its frozen cores, its overlapping spheres, its cutoff and its box, and that of PySCF's basis. The box's reached 3.5% in tests with Cs, at 3 eV. VASP's error is given as a percentage only where the all-electron repulsion is over 3 eV. A null is a run that didn't converge or finish, as VASP's may not where its spheres overlap far.", "values": [{"distance_Å": 1.0, "all_electrons_eV": 191.5, "VASP_eV": {"Br and Cd at 400 eV": 138.9, "Br_GW and Cd_sv_GW at 900 eV": 144.7}, "error_in_%": {"Br and Cd at 400 eV": -27.5, "Br_GW and Cd_sv_GW at 900 eV": -24.4}}, {"distance_Å": 1.1, "all_electrons_eV": 120.6, "VASP_eV": {"Br and Cd at 400 eV": 97.5, "Br_GW and Cd_sv_GW at 900 eV": 96.87}, "error_in_%": {"Br and Cd at 400 eV": -19.2, "Br_GW and Cd_sv_GW at 900 eV": -19.7}}, {"distance_Å": 1.2, "all_electrons_eV": 77.53, "VASP_eV": {"Br and Cd at 400 eV": 68.6, "Br_GW and Cd_sv_GW at 900 eV": 66.35}, "error_in_%": {"Br and Cd at 400 eV": -11.5, "Br_GW and Cd_sv_GW at 900 eV": -14.4}}, {"distance_Å": 1.3, "all_electrons_eV": 50.48, "VASP_eV": {"Br and Cd at 400 eV": 47.78, "Br_GW and Cd_sv_GW at 900 eV": 45.83}, "error_in_%": {"Br and Cd at 400 eV": -5.4, "Br_GW and Cd_sv_GW at 900 eV": -9.2}}, {"distance_Å": 1.4, "all_electrons_eV": 32.94, "VASP_eV": {"Br and Cd at 400 eV": 32.65, "Br_GW and Cd_sv_GW at 900 eV": 31.35}, "error_in_%": {"Br and Cd at 400 eV": -0.9, "Br_GW and Cd_sv_GW at 900 eV": -4.8}}, {"distance_Å": 1.5, "all_electrons_eV": 21.3, "VASP_eV": {"Br and Cd at 400 eV": 21.74, "Br_GW and Cd_sv_GW at 900 eV": 20.91}, "error_in_%": {"Br and Cd at 400 eV": 2.1, "Br_GW and Cd_sv_GW at 900 eV": -1.8}}, {"distance_Å": 1.6, "all_electrons_eV": 13.46, "VASP_eV": {"Br and Cd at 400 eV": 13.98, "Br_GW and Cd_sv_GW at 900 eV": 13.41}, "error_in_%": {"Br and Cd at 400 eV": 3.9, "Br_GW and Cd_sv_GW at 900 eV": -0.4}}, {"distance_Å": 1.8, "all_electrons_eV": 4.589, "VASP_eV": {"Br and Cd at 400 eV": 4.853, "Br_GW and Cd_sv_GW at 900 eV": 4.572}, "error_in_%": {"Br and Cd at 400 eV": 5.8, "Br_GW and Cd_sv_GW at 900 eV": -0.4}}, {"distance_Å": 2.0, "all_electrons_eV": 0.626, "VASP_eV": {"Br and Cd at 400 eV": 0.727, "Br_GW and Cd_sv_GW at 900 eV": 0.607}}, {"distance_Å": 2.2, "all_electrons_eV": -1.008, "VASP_eV": {"Br and Cd at 400 eV": -0.963, "Br_GW and Cd_sv_GW at 900 eV": -1.02}}]}, "run_times": ["a free atom's levels in PySCF, in r²SCAN and then Hartree–Fock, to choose its frozen core, 2 runs (1 atoms): 3 to 5 s each on 16 vCPUs (AMD EPYC).", "all-electron runs of a free atom in PySCF: a search of its configurations in r²SCAN, and then LDA, PBE0, ωB97M-V, Hartree–Fock, MP2 and CCSD(T), 2 runs (1 atoms): 19 to 47 s each on 16 vCPUs (AMD EPYC, Intel Xeon).", "all-electron runs of the pair at each distance in PySCF: a search of its configurations in r²SCAN, and then LDA, PBE0, ωB97M-V, Hartree–Fock, MP2 and CCSD(T) (2 atoms): 3,006 s on 32 vCPUs (Intel Xeon).", "a search of the pair's configurations, in all-electron Hartree–Fock in PySCF (2 atoms): 729 s on 16 vCPUs (AMD EPYC).", "all-electron r²SCAN single points without spin in PySCF, of the pair and its atoms (2 atoms): 124 s on 16 vCPUs (Intel Xeon)."]}